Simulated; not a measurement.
{"formula": "Pd4GeSe8", "space_group": "R-3m", "property": "optical response and colour of a metal", "method": {"name": "r²SCAN", "program": "dft", "known_error": "In our tests on 21 metals, its reflectance near 633 nm missed the measured one by 4 percentage points in the median, but by 19 to 28 in copper, TiN and AuAl₂, and in an earlier test by 38 in VN."}, "notes": ["The spectrum is that of independent particles, without local fields or spin–orbit coupling. The free electrons' damping isn't calculated, but taken as 0.1 eV. The transitions between bands are smeared by 0.1 eV, and their lifetimes, which would smooth peaks and dips, are left out.", "A reflectance is a flat surface's at normal incidence, and the colour is that of its mirror reflection in daylight. They and ε are means over polarisations. The film is free-standing and has that mean ε, and the sunlight is AM1.5G. The sphere is far smaller than the wavelength, and a value for a range is a mean over photon energy. The dip is the lowest clear local minimum from 390 to 750 nm, and its place is only rough.", "The lowest plasmon is taken as the first energy at which ε₁ rises through zero with an ε₂ under 2, or under 5 if that zero is sharp. The strongest peak of energy loss can lie far higher. Over 8 eV ε₁ often grazes zero, so the plasmon can be many eV wide, and another zero could have counted. Its energy hasn't been tested against measurement."], "values": {"unscreened_plasma_energy_of_free_electrons_eV": 3.26, "polarisation_of_plasmon_and_onset": "none, as they are those of the mean ε", "lowest_plasmon_eV": 18.64, "interband_onset_eV": null, "reflectance_percent": {"450 nm": 48, "550 nm": 58, "633 nm": 58, "650 nm": 58}, "permittivity_at_633_nm": {"ε1": -3.8, "ε2": 23}, "dip_in_reflectance": {"wavelength_nm": 440, "reflectance_percent": 47}, "interband_ε2": {"0.5 eV": 30, "0.75 eV": 22, "1 eV": 20, "1.25 eV": 23, "1.5 eV": 27, "2 eV": 22, "3 eV": 12, "5 eV": 4.7}, "plasmonic_quality_−ε1/ε2_at_633_nm": 0.17, "colour_CIELAB": {"L*": 80, "a*": -3, "b*": 7, "C*": 7}, "sunlight_absorbed_by_an_opaque_piece_percent": 44, "daylight_through_a_10_nm_film_percent": 24, "width_of_hyperbolic_range_eV": 0.0, "absorption_of_a_small_sphere_in_water_um2_per_um3": {"400 to 700 nm": 18, "700 to 1350 nm": 5.2}, "mean_interband_ε2_from_800_to_2500_nm": 23}, "structure": {"cell": {"a": 7.472, "c": 17.909}, "sites": [["Pd", "3a", 0, 0, 0], ["Pd", "9e", 0.5, 0, 0], ["Ge", "3b", 0, 0, 0.5], ["Se", "6c", 0, 0, 0.2591], ["Se", "18h", 0.1618, 0.8382, 0.5907]], "relaxed_in": "r²SCAN", "starting_structure": "a calculated one from the Alexandria database"}, "ground_state": {"method": "r²SCAN", "program": "dft", "energy_above_hull_meV_per_atom": 88, "magnetic_order": "none"}, "notes_on_the_results": {"notes": ["The free electrons' plasma energy is 3.26 eV (3.3 across c and 3.2 along c). The mean ε₁ first rises through zero at 0.86 eV, but with an ε₂ of 22 that is too damped to count as a plasmon. The lowest zero that is sharp, or has little loss, is the plasmon at 18.64 eV.", "Up to 8 eV, the mean ε₂ of the transitions between bands has a local peak of 28 at 1.6 eV. It is already over 1 at 0.3 eV, the lowest energy that is looked at, so no onset is given. A clear window, in which it stays under 1 just above the plasmon, is looked for only where the plasmon lies under 5 eV.", "At 633 nm, by axis, ε is −6.2 + 26i across c and 0.84 + 17i along c. Depending on the polarisation, it reflects 62% across c and 50% along c, a contrast of 12 points.", "The absorption of a small sphere of it in water has no strong, clear peak between 0.5 and 5 eV, but rises to 93 μm² per μm³ by 5 eV. The sphere's plasmon needs ε₁ near −3.5 and a small ε₂.", "From 3.87 eV to 4.81 eV, ε₁ is negative for one polarisation and positive for another, and that is the widest of several such stretches. But to count as hyperbolic it has to be larger in size than ε₂ in both, and no such range is 0.05 eV wide. Within that stretch it comes nearest at 4.24 eV, where ε is −2.6 + 4.2i across c and 2.1 + 5.5i along c."]}, "run_times": {"this_property": ["r²SCAN single point with independent-particle optics (13 atoms, 6×6×6 k-mesh, 211 bands, k·p interpolation between the k-points): 3.9 min on 4 vCPUs (Intel Xeon)."]}}